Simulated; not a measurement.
{"formula": "Li(O2)4", "space_group": "R-3m", "property": "electric field gradients and quadrupole couplings", "method": {"name": "r²SCAN", "program": "dft", "known_error": "These runs use the DFT code's usual PAW data, as the ground state did."}, "notes": ["The gradients are for atoms at rest. Vzz is the tensor's principal value of largest size. A coupling is the size of eQVzz/h, for the isotope's tabulated quadrupole moment Q (Stone, IAEA, INDC(NDS)-0833, 2021). A site's number counts its element's sites in the structure's order.", "The gradients are those of the magnetic state, whose order, uneven filling of the orbitals or slight distortion can give a site a gradient or an asymmetry that the structure's symmetry forbids. Where it makes a site's atoms differ, the largest is given. An NQR line leaves out the hyperfine field of that order, which would split it.", "The remaining notes are on the crystal's structure and ground state.", "r²SCAN can give a metal moments that are too large, or that the real one lacks, and can choose the wrong order."], "caution": "Some of these results are doubtful; see the notes after them.", "values": {"sites": {"Li": {"Vzz_1e21_V_per_m2": -0.1, "asymmetry": 0.0, "Vzz_axis": "along c", "isotope": "7Li", "quadrupole_coupling_size_MHz": 0.098, "highest_NQR_line_MHz": 0.049}, "O1": {"Vzz_1e21_V_per_m2": 13.2, "asymmetry": 0.0, "isotope": "17O", "quadrupole_coupling_size_MHz": 8.17, "highest_NQR_line_MHz": 2.45}, "O2": {"Vzz_1e21_V_per_m2": 17.1, "asymmetry": 0.47, "isotope": "17O", "quadrupole_coupling_size_MHz": 10.6, "highest_NQR_line_MHz": 3.05}}}, "structure": {"cell": {"a": 5.764, "c": 11.387}, "sites": [["Li", "3a", 0, 0, 0], ["O", "6c", 0, 0, 0.4472], ["O", "18h", 0.1661, 0.8339, 0.7789]], "relaxed_in": "r²SCAN", "starting_structure": "a calculated one from the Materials Project"}, "ground_state": {"method": "r²SCAN", "program": "dft", "energy_above_hull_meV_per_atom": 56, "magnetic_order": "ferrimagnetic", "kind_of_order_is_decided_in_this_method": false}, "notes_on_the_results": {"notes": ["At O1 and O2, a coarser mesh of k-points may change the gradient by up to a quarter, or by 0.04 × 10²¹ V/m² where it is small.", "The remaining notes are on the crystal's structure and ground state.", "The crystal's relaxation moved far from the starting structure.", "The crystal's relaxation began in space group C2 with 9 atoms in the primitive cell, and ended within 0.03 Å of the higher symmetry of space group R-3m.", "The magnetic order is undecided, since the lowest states are too close to rank with confidence.", "The crystal's O₂ or O₃ groups have unpaired electrons, which r²SCAN spreads into a band. The superoxides of K, Rb and Cs are really insulators (Kováčik et al., 2012, arXiv:1206.1423), and this crystal may well be one too."]}, "run_times": {"this_property": ["r²SCAN single point with electric field gradients (9 atoms, 3,724 k-points, spin-polarised): 58 s on 16 vCPUs (Intel Xeon).", "r²SCAN single point with electric field gradients on a coarser k-mesh as a check (9 atoms, 1,694 k-points, spin-polarised): 2.4 min on 4 vCPUs (Intel Xeon).", "Together these used 25 vCPU-minutes."]}}